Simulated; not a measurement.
{"formula": "Ti4O7", "space_group": "P1", "property": "electronic permittivity and Born charges", "method": {"name": "HSE06 perturbation theory, with the ions held, on the structure from r²SCAN+U (U = 1.4 eV on Ti), in its magnetic order", "program": "dft", "known_error": "In our tests of HSE06 on 15 magnetic insulators, beside four in which it gave no value or didn't finish, the electronic permittivity was typically 6% from the measured one, and no crystal's mean error was much over 10%, except in two compounds of Eu, whose values were 20 and 51% too high."}, "notes": ["The indices and the reflectance, at normal incidence, hold well below the gap and above the vibrations, and the polarisability is by Clausius and Mossotti's relation. A single permittivity is a mean over directions, and the single index and the reflectance follow from the mean electronic permittivity. The principal indices are listed lowest first, and the birefringence is their spread.", "Tensors have x along a and y in the plane of a and b, and a Born tensor is that of the atom at its site's listed position, with a row for each direction of the field. An element's sites are numbered in the structure's order.", "The structure's stability wasn't tested in HSE06.", "The remaining notes are on the crystal's structure and ground state.", "r²SCAN+U can choose the wrong magnetic order, or give one to a crystal that really has none.", "A U can give moments to a compound with one d electron that really has none, as it does the metal SrVO₃, and VO₂, whose ions really pair.", "With a U, an order of the d orbitals can distort a crystal far more than it really does."], "caution": "Some of these results are doubtful; see the notes after them.", "structure": {"cell": {"a": 5.651, "b": 6.948, "c": 7.138, "alpha": 63.92, "beta": 71.25, "gamma": 75.47}, "sites": [["Ti", "1a", 0, 0, 0], ["Ti", "1a", 0.0019, 0.9982, 0.5052], ["Ti", "1a", 0.4323, 0.7323, 0.3201], ["Ti", "1a", 0.4498, 0.7482, 0.8139], ["Ti", "1a", 0.5157, 0.2787, 0.6556], ["Ti", "1a", 0.5365, 0.2651, 0.1543], ["Ti", "1a", 0.8978, 0.4734, 0.6713], ["Ti", "1a", 0.9143, 0.467, 0.1715], ["O", "1a", 0.0903, 0.701, 0.4903], ["O", "1a", 0.1259, 0.8873, 0.7602], ["O", "1a", 0.176, 0.2583, 0.7915], ["O", "1a", 0.2561, 0.4642, 0.0498], ["O", "1a", 0.3323, 0.8284, 0.0657], ["O", "1a", 0.3738, 0.0242, 0.3201], ["O", "1a", 0.5115, 0.4273, 0.3369], ["O", "1a", 0.5412, 0.5962, 0.6147], ["O", "1a", 0.6303, 0.9782, 0.6531], ["O", "1a", 0.6876, 0.2038, 0.8976], ["O", "1a", 0.7431, 0.5399, 0.9384], ["O", "1a", 0.802, 0.7434, 0.1792], ["O", "1a", 0.8828, 0.1532, 0.2176], ["O", "1a", 0.9146, 0.3208, 0.4752]], "relaxed_in": "r²SCAN+U (U = 1.4 eV on Ti)", "starting_structure": "a measured one from the Crystallography Open Database"}, "values": {"electronic_permittivity": 7.24, "refractive_index": 2.69, "principal_refractive_indices": [2.475, 2.636, 2.943], "birefringence": 0.468, "reflectance_below_the_gap": 0.21, "electronic_polarisability_Å3_per_formula_unit": 19.1, "electronic_permittivity_tensor": [[6.86, -1.11, -0.23], [-1.11, 7.81, 0.37], [-0.23, 0.37, 7.06]], "born_charges_e": [{"site": "Ti1", "mean": 3.75, "tensor": [[3.23, 0.53, -0.47], [0.86, 4.36, -1.23], [-0.25, -1.07, 3.65]]}, {"site": "Ti2", "mean": 3.61, "tensor": [[4.04, -0.13, 1.47], [0.3, 2.71, -0.57], [0.85, -0.63, 4.08]]}, {"site": "Ti3", "mean": 6.65, "tensor": [[5.94, -0.72, 0.55], [-1.21, 6.86, 0.11], [0.27, -0.26, 7.13]]}, {"site": "Ti4", "mean": 6.12, "tensor": [[5.96, -0.7, -0.66], [-1.13, 6.72, 0.39], [-0.62, 0.6, 5.68]]}, {"site": "Ti5", "mean": 3.46, "tensor": [[4.61, -0.17, -1.02], [-0.33, 2.7, 0.87], [-1.25, 0.72, 3.07]]}, {"site": "Ti6", "mean": 5.89, "tensor": [[6.2, -0.56, 0.15], [-0.08, 6.23, -0.53], [-0.76, 0.57, 5.23]]}, {"site": "Ti7", "mean": 3.19, "tensor": [[3.46, 1.42, -0.31], [0.86, 2.46, -0.77], [-0.56, -0.56, 3.64]]}, {"site": "Ti8", "mean": 5.48, "tensor": [[5.92, -0.6, -0.34], [-0.57, 5.3, 0.47], [0.21, 0.2, 5.21]]}, {"site": "O1", "mean": -2.69, "tensor": [[-3.21, -0.71, 1.44], [-0.08, -2.4, 0.12], [1.34, 0.81, -2.47]]}, {"site": "O2", "mean": -3.07, "tensor": [[-3.54, 1.36, -0.81], [0.65, -2.54, -0.83], [-0.99, -0.46, -3.15]]}, {"site": "O3", "mean": -3.02, "tensor": [[-4.17, 0.55, 1.1], [0.89, -2.36, 0.94], [2.08, 0.45, -2.52]]}, {"site": "O4", "mean": -3.07, "tensor": [[-5.16, 1.19, 0.88], [1.36, -2.09, 0.45], [0.84, 0.4, -1.97]]}, {"site": "O5", "mean": -3.3, "tensor": [[-2.88, 0.77, -1.17], [0.97, -2.37, -0.41], [-1.65, -0.85, -4.66]]}, {"site": "O6", "mean": -2.91, "tensor": [[-2.68, -1.42, 1.11], [-0.62, -3.72, 0.87], [1.25, 1.48, -2.33]]}, {"site": "O7", "mean": -2.48, "tensor": [[-1.83, 0.02, -0.13], [-0.2, -3.13, -0.78], [-0.11, -1.54, -2.48]]}, {"site": "O8", "mean": -2.15, "tensor": [[-2.15, -0.73, -1.21], [-0.33, -2.14, -0.72], [-0.59, -0.44, -2.15]]}, {"site": "O9", "mean": -2.77, "tensor": [[-2.76, -0.33, 1.18], [-0.73, -3.44, 1.03], [1.44, 1.24, -2.1]]}, {"site": "O10", "mean": -2.31, "tensor": [[-2.13, 0.08, -1.12], [0.24, -1.67, 0.72], [-0.35, -0.55, -3.13]]}, {"site": "O11", "mean": -2.24, "tensor": [[-2.23, -0.34, -0.81], [-0.23, -1.51, 0.36], [-1.12, 0.33, -2.98]]}, {"site": "O12", "mean": -2.87, "tensor": [[-2.78, 0.06, 1.04], [-0.04, -3.91, 0.32], [1.33, 0.15, -1.91]]}, {"site": "O13", "mean": -2.54, "tensor": [[-2.4, 0.16, -0.75], [-0.25, -2.79, 0.14], [-0.85, -0.23, -2.43]]}, {"site": "O14", "mean": -2.72, "tensor": [[-1.44, 0.28, -0.12], [-0.34, -3.26, -0.96], [-0.51, -0.35, -3.44]]}]}, "ground_state": {"method": "r²SCAN+U", "program": "dft", "energy_above_hull_meV_per_atom": 4, "magnetic_order": "antiferromagnetic"}, "notes_on_the_results": {"notes": ["Where the gap without exact exchange is narrow or closed, as it is here, HSE06's electronic permittivity can be far off.", "The remaining notes are on the crystal's structure and ground state.", "The crystal's relaxation began in space group P-1 with 22 atoms in the primitive cell, and didn't keep that symmetry.", "Learned potentials relaxed some other structures of this formula and put them higher, and DFT didn't calculate them, so one may still be lower."]}, "run_times": {"this_property": ["HSE06 single point (44 atoms, 18 k-points, spin-polarised): 24 min on 16 vCPUs (AMD EPYC).", "HSE06 DFPT permittivity and Born charges with their ground state (44 atoms, 18 k-points, spin-polarised): 2.2 h on 32 vCPUs (AMD EPYC).", "Together these used 77 vCPU-hours."]}}